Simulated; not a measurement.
{"formula": "W3RhB3", "space_group": "Cmcm", "property": "electric field gradients and quadrupole couplings", "method": {"name": "r²SCAN", "program": "dft", "known_error": "In our tests on 74 crystals, 83 quadrupole couplings of various elements lay typically 10% from the measured ones, and within 25% four times in five, though small ones can be far off."}, "notes": ["The gradients are for atoms at rest. Vzz is the tensor's principal value of largest size. A coupling is the size of eQVzz/h, for the isotope's tabulated quadrupole moment Q (Stone, IAEA, INDC(NDS)-0833, 2021). A site's number counts its element's sites in the structure's order.", "Spin–orbit coupling is left out, which can move the gradients at and beside W. In our tests it moved some heavy elements' by next to nothing, and Bi's in Bi₂Se₃ by over half.", "We haven't compared a gradient at W1 and W2 with measurement, so the known error doesn't cover it."], "caution": "Some of these results are doubtful; see the notes after them.", "structure": {"cell": {"a": 3.195, "b": 8.636, "c": 11.079}, "sites": [["W", "4c", 0, 0.0011, 0.25], ["W", "8f", 0, 0.2858, 0.1136], ["Rh", "4a", 0, 0, 0], ["B", "4c", 0, 0.7103, 0.25], ["B", "8f", 0, 0.4066, 0.6111]], "relaxed_in": "r²SCAN", "starting_structure": "a guess, made by putting other elements into another crystal's structure, and relaxing or resizing it with learned potentials"}, "values": {"sites": {"W1": {"Vzz_1e21_V_per_m2": -8.96, "asymmetry": 0.26}, "W2": {"Vzz_1e21_V_per_m2": 7.65, "asymmetry": 0.26}, "Rh": {"Vzz_1e21_V_per_m2": -1.67, "asymmetry": 0.86}, "B1": {"Vzz_1e21_V_per_m2": 0.36, "asymmetry": 0.49, "Vzz_axis": "along b", "isotope": "11B", "quadrupole_coupling_size_MHz": 0.351, "highest_NQR_line_MHz": 0.183}, "B2": {"Vzz_1e21_V_per_m2": -0.5, "asymmetry": 0.61, "Vzz_axis": "along a", "isotope": "11B", "quadrupole_coupling_size_MHz": 0.49, "highest_NQR_line_MHz": 0.26}}}, "ground_state": {"method": "r²SCAN", "program": "dft", "energy_above_hull_meV_per_atom": 11, "magnetic_order": "none"}, "notes_on_the_results": {"notes": ["By Löwdin's projections, B1's p orbital along the axis of Vzz holds 0.90 electrons, and the two across it 0.90 each on average; B2's p orbital along the axis of Vzz holds 0.94 electrons, and the two across it 0.88 each on average. These counts move charge from anions to cations, so they compare only between sites with like neighbours, and to about 0.03 electron. In our tests an imbalance of under 0.2 electron followed the gradient poorly.", "At W1, W2 and Rh, a coarser mesh of k-points may change the gradient by up to a quarter, or by 0.04 × 10²¹ V/m² where it is small.", "Where the asymmetry is near 1, Vzz's sign and axis say little."]}, "run_times": {"this_property": ["r²SCAN single point with electric field gradients, 2 runs (14 atoms): 10 s (648 k-points) and 15 s (1,280 k-points) on 16 vCPUs (AMD EPYC).", "r²SCAN single point (14 atoms, 648 k-points): 14 s on 16 vCPUs (AMD EPYC).", "Together these used 10 vCPU-minutes."]}}